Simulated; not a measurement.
{"formula": "B4C", "space_group": "Cm", "property": "the gap in a hybrid whose exact exchange follows the crystal's screening at every distance", "method": {"name": "a range-separated dielectric-dependent hybrid, starting from the crystal as relaxed in r²SCAN", "program": "dft", "run_in": "DD-RSH-CAM", "in_general": "DD-RSH-CAM (Chen et al., 2018, Phys. Rev. Materials 2, 073803) has full exact exchange at short range, and at long range a share 1/ε∞, by r²SCAN. Elements beyond Ni bring spin–orbit coupling, except beside some lanthanides. Zero-point motion is omitted. On 37 semiconductors without O or Cu, at measured cells, its mean error was 0.16 eV, and plain HSE06's 0.22. Many oxides' gaps are 0.5 to 1 eV too wide. The DFT code gives the permittivity, the screening and the levels. Our own scripts fit the range, and find the band edges, taking levels between the k-mesh's points from a like hybrid of shorter range.", "caveats": ["Real boron carbide has mostly B₁₁C icosahedra and C–B–C chains, and is rhombohedral because the C takes different places in different icosahedra. In this ordered monoclinic model it always takes the same."]}, "notes": ["The DFT code calculated the crystal as relaxed in r²SCAN, with no atom moved, and made its orbitals self-consistent in the dielectric-dependent hybrid DD-RSH-CAM. Here its share of exact exchange falls from 100% at short range to 14.8% at long range, and the rest is PBE's. The share is half way down when two electrons are 0.32 Å apart."], "structure": {"cell": {"a": 8.753, "b": 5.594, "c": 5.045, "beta": 118.8}, "sites": [["B", "2a", 0, 0, 0], ["B", "2a", 0.1852, 0, 0.6568], ["B", "2a", 0.3834, 0, 0.6312], ["B", "2a", 0.6939, 0, 0.8083], ["B", "4b", 0.0249, 0.1625, 0.324], ["B", "4b", 0.1327, 0.2568, 0.1185], ["B", "4b", 0.2509, 0.2543, 0.5141], ["B", "4b", 0.3566, 0.161, 0.304], ["C", "2a", 0.1965, 0, 0.9944], ["C", "2a", 0.5729, 0, 0.9232], ["C", "2a", 0.8177, 0, 0.701]], "relaxed_in": "r²SCAN", "starting_structure": "a calculated one from the Materials Project"}, "values": {"band_gap_by_DD-RSH-CAM_in_eV": 4.04, "excess_of_the_least_direct_gap_over_the_band_gap_by_DD-RSH-CAM_in_eV": 0.33, "electronic_permittivity_by_r²SCAN": 6.77, "inverse_range_of_the_screening_in_Å⁻¹": 1.5}, "notes_on_the_results": {"notes": ["The share at long range is the inverse of the electronic permittivity, which by perturbation theory in r²SCAN is 6.77, the mean of the principal values 6.65, 6.82 and 6.86.", "The inverse range, μ = 1.50 Å⁻¹, is fitted to the screening, as calculated at 468 wavevectors in the random-phase approximation on r²SCAN's bands.", "Band gap in DD-RSH-CAM, without spin–orbit coupling: 4.04 eV, indirect, from the zone-boundary point k = (1, 0, 0) to the zone-boundary point k = (0, 0, 0.5). The least direct gap is 4.37 eV, at the zone-boundary point k = (1, 0, 0). Here k is in the reciprocal axes of the conventional cell."]}, "run_times": {"this_calculation": ["r²SCAN DFPT permittivity and Born charges with their ground state (15 atoms, 80 k-points, 96-point k-mesh for the field's response in a reduced basis): 98 s on 16 vCPUs (Intel Xeon).", "RPA@r²SCAN dielectric matrix at one q-point with its ground state (15 atoms, 4 k-points, 972 empty bands, 150 eV screening cutoff): 18 s on 16 vCPUs (Intel Xeon).", "DD-RSH-CAM single point (15 atoms, 60 k-points): 23 s on 16 vCPUs (AMD EPYC).", "DD-RSH-CAM's screened stand-in single point with band energies (15 atoms, 60 k-points, bands at 4 k-points): 50 s on 16 vCPUs (AMD EPYC).", "Together these used 50 vCPU-minutes."]}}